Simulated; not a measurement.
{"formula": "ScGa3N4", "space_group": "Cm", "property": "point defect", "of": {"defect": "O on N's site", "site": ["N", "2a", 0.5645, 0, 0.242]}, "method": {"name": "HSE06 supercell at one k-point, with the atoms relaxed from where r²SCAN left them after a search in PBEsol, and corrected for its size, with r²SCAN's changes of energy in a larger supercell of 144 atoms", "program": "VASP 6.6.1, with our DFT code for the band gap and the permittivities, and pydefect 0.10.1 for the correction", "known_error": "Twenty donors' levels were 0.13 eV from measured ones on average, but the eight deeper than 0.1 eV were 0.3 off and the worst 1.2; those tests had no larger supercell and no relaxation in the hybrid."}, "notes": ["A DX centre isn't ruled out, since the search has missed that deep state of charge −1 in other such donors. Only the nearest neighbours are listed, so longer bonds may be left out. An element's sites are numbered in the order in which the structure lists them.", "The remaining notes are on the crystal's structure and ground state.", "The gap in r²SCAN is typically 20 to 30% too narrow, by our tests."], "caution": "Some of these results are doubtful; see the notes after them.", "values": {"host_band_gap_eV": 3.39, "stable_charges": [1, 0], "transition_levels": [{"charges": "+1/0", "above_valence_band_eV": 3.36, "below_conduction_band_eV": 0.03, "kind": "shallow donor"}]}, "structure": {"cell": {"a": 11.922, "b": 3.263, "c": 5.664, "beta": 118.33}, "sites": [["Sc", "2a", 0, 0, 0], ["Ga", "2a", 0.2433, 0, 0.9038], ["Ga", "2a", 0.4974, 0, 0.4916], ["Ga", "2a", 0.7493, 0, 0.4161], ["N", "2a", 0.057, 0, 0.7067], ["N", "2a", 0.3067, 0, 0.3015], ["N", "2a", 0.5645, 0, 0.242], ["N", "2a", 0.8014, 0, 0.8011]], "relaxed_in": "r²SCAN", "starting_structure": "an ordered model of a disordered alloy, made by putting other elements into a structure from the Materials Project or the Crystallography Open Database and relaxing it with the learned potential PET-OMat"}, "ground_state": {"method": "r²SCAN", "program": "our DFT code", "energy_above_hull_meV_per_atom": 135, "magnetic_order": "none"}, "notes_on_the_results": {"notes": ["Charges from +1 to −1 were calculated, in a supercell of 72 atoms whose images lie 9.8 Å apart. There, at one mean-value k-point, away from Γ, VASP relaxed 38 defect structures with PBEsol, and then, with r²SCAN, the best at each charge that the defect held. A relaxation stops, often at its first step in the second functional, once it is predicted to gain under 4 meV more in the first or 8 meV in the second, and that gain is counted. One that runs out of steps may have up to 50 meV left. The size correction (after Kumagai and Oba) uses a static permittivity of 10.5 to 11.8 by axis. Each of three sites of N had its own search through the charges. The numbers here are for the site N3, on which the defect costs least in r²SCAN, to within 0.05 eV, at a charge of +1. Of the four sites that N has, only three were calculated.", "VASP then relaxed the perfect cell and three of the defect's structures in HSE06, on the same lattice. The perfect cell's atoms moved by up to 0.01 Å, which gained 0.01 eV, and the defect's structures were given the same moves beforehand. The valence-band top is the perfect cell's highest level, moved by r²SCAN's step from its k-point to the true top, and the gap of 3.4 eV is HSE06's by our DFT code.", "With r²SCAN, VASP also relaxed the states that are stable or nearly so in a larger supercell, of 144 atoms whose images lie 12.4 Å apart, and corrected them likewise. That changed their energies by 0.00 eV at +1. HSE06 wasn't run in that cell, and its energies at those charges are given the same changes.", "As the Fermi level rises through the gap, the defect's charge goes from +1 to 0. (+1/0) is shallow: no deeper state of its electron was found, and a hydrogen-like model with a calculated band mass of 0.22 free-electron masses binds it by roughly 0.025 eV. No negative state was found to be stable in the gap (though the crossing (+1/−1) lies only 0.31 eV inside the conduction band).", "Counting from the valence-band top, the study from r²SCAN's energies, in the same gap, has (+1/0) shallow, about 0.025 eV from the conduction-band bottom by a hydrogen-like model.", "At a charge of +1, it has 2 Ga at 2.01 to 2.04 Å and 2 Sc at 2.06 Å, where N had 2 Ga at 1.93 Å and 2 Sc at 2.03 Å.", "At a charge of −1 it can rearrange, but the best such structure that was found misses being stable by 0.65 eV where it comes nearest: it has 1 Ga at 1.84 Å and 2 Sc at 1.98 Å, where N had 2 Ga at 1.93 Å and 2 Sc at 2.03 Å, and lies 1.1 Å off the site.", "In HSE06 some of the charge is in a band at a charge of 0, so that state is left out.", "The defect's own relaxation in HSE06 gained 0.01 eV at +1 and 0.01 eV at −1.", "The levels on the other sites are only for information, and are from r²SCAN's energies in the first supercell, counted from HSE06's valence-band top. On N1 it costs 0.34 eV more in mid-gap, and has (+1/0) shallow, about 0.025 eV from the conduction-band bottom by a hydrogen-like model. On N2 it costs 0.72 eV more in mid-gap, and has (+1/0) shallow, about 0.025 eV from the conduction-band bottom by a hydrogen-like model.", "These further numbers aren't settled. A state at a charge of 0 isn't counted, since some of the charge is in a band. If it is counted, then by HSE06's own states, at +1, 0 and −1, (+1/0) lies 0.59 eV inside the conduction band. The energy of so spread an electron depends on the cell. At its one k-point, the perfect crystal's lowest empty level lies 1.00 eV above the conduction-band bottom, and the electron gains up to 0.15 eV by exchange with itself.", "A shallow level's depth isn't the hybrid's own, since the model takes its mass and permittivity from the study in r²SCAN. HSE06 often makes so wide a gap too narrow, by a few tenths of an eV or, in the widest, by over 2 eV, so levels may lie further from one edge or both than is given, and one just inside the true gap may be missed."]}, "run_times": {"this_property": ["Our DFT code, r²SCAN single point (8 atoms, 96 k-points): 5 s on 4 vCPUs (Intel Xeon 6975P-C).", "Our DFT code, HSE06 single point with band energies (8 atoms, 108 k-points, bands at 4 k-points): 42 s on 16 vCPUs (AMD EPYC).", "Our DFT code, r²SCAN single point with band energies (8 atoms, 225 k-points, bands at 4 k-points): 8 s on 4 vCPUs (AMD EPYC 9R45).", "Our DFT code, r²SCAN DFPT Γ-point phonons, permittivity and Born charges with their ground state (8 atoms, 160 k-points, further k-points of its own for the field's response): 17 s on 16 vCPUs (AMD EPYC).", "pydefect, finite-size charge corrections, 42 runs: 2 to 4 s each on 4 vCPUs (AMD EPYC), summing to 1.8 min.", "Its runs, timed or not, include those on the perfect crystal, and the semilocal search for the defect's structures."]}}